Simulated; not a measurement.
{"formula": "Ti2W", "space_group": "P-3m1", "property": "a calculation that gave no result", "of": {"calculation": "magnetocrystalline anisotropy", "settings": {"functional": "r2SCAN", "self-consistent": false}}, "method": {"name": "magnetocrystalline anisotropy, for the crystal as relaxed in r²SCAN", "program": "dft"}, "caution": "The crystal's structure or ground state is in some doubt; see the notes after the results.", "structure": {"cell": {"a": 4.478, "c": 2.823}, "sites": [["Ti", "2d", "1/3", "2/3", 0.2995], ["W", "1a", 0, 0, 0]], "relaxed_in": "r²SCAN", "starting_structure": "a calculated one from the Alexandria database"}, "ground_state": {"method": "r²SCAN", "program": "dft", "energy_above_hull_meV_per_atom": 46, "magnetic_order": "antiferromagnetic"}, "notes_on_the_results": {"notes": ["The anisotropy is not settled, since the spins' response to spin–orbit coupling could not be solved.", "The remaining notes are on the crystal's structure and ground state.", "DFT often gives a metal weak moments that the real one lacks, so this one's may not be real."]}, "run_times": {"this_calculation": ["r²SCAN single point with force-theorem magnetic anisotropy, stopped by an error (6 atoms, 525 k-points, spin-polarised): 21 s on 16 vCPUs (Intel Xeon)."]}}